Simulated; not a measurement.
{"material": "amorphous P₂O₅ on monolayer MoSe₂", "family": "amorphous insulators on monolayer channels", "design": {"channel": "MoSe2", "host": "P", "guest": null, "share": 0.5, "nitrogen": 0}, "what": "one periodic stack of amorphous P₂O₅ and monolayer MoSe₂, with two interfaces", "formula": "Mo12H8O99P38Se24", "method": "A stack is periodic, with one perfect trigonal prismatic sheet of 12 formula units between the two faces of a film of the insulator. The film was melted and quenched alone by the learned potential PET-MAD, with every mass set to 25 u, and four hydrogens on each face, which extra anions balance (two H₂O in an oxide). Restraints kept it within 21 Å, the anions apart, and each hydrogen on an anion near its face. That potential, with D3's dispersion, laid the sheet on the film and set the stack's height. Then r²SCAN+rVV10 relaxed its atoms for up to about eight steps at Γ, and r²SCAN at one other k-point lined up the sheet and the film's middle by the potentials at their atoms. The insulator's edges are medians over 6 cells of the glass alone, which PET-MAD quenched and r²SCAN relaxed. They are from PBE0 with 1/ε∞ of exact exchange, in one snapshot of PET-MAD's zero-point and 300 K vibrations. The sheet is cut from the 2H crystal, as r²SCAN+rVV10 relaxes that. Its edges are the free sheet's in HSE06, each moved as spin–orbit coupling moves r²SCAN's. The code is our DFT code, but for the crystal, the spin–orbit shifts and the glass's ε∞, which are VASP's.", "check_against_measurements": {"summary": "This method failed its check, against 20 barriers for holes by photoemission on MoS₂ and WS₂ of one or more layers. A change of insulator was 1.31 eV off (root mean square), where 0.5 was allowed and predicting no change gives 1.28. The values were 1.0 eV off, and the worst, one each of TiO₂ and ZnO, 2.5 eV. Three changes of channel on silica were 0.95 eV off, against 0.57. Six conduction edges by internal photoemission were from 0.4 eV too low to 1.4 eV too high. These figures are from before hydrogen was tethered to the anions in the melt. The channel's gap, which the barrier for electrons subtracts, is unchecked, as are the density, the permittivity and the bonds.", "properties": {}}, "caveats": ["The barriers rest on the dipoles of the film's faces, which the potential and the assumed amount of hydrogen set, and the standard errors leave that out. The potential feels no long-range field, and nothing keeps a film unpolarised. So a stack's barriers are for the film's middle, between faces whose own can differ by 2 eV. An insulator that is grown on a sheet may meet it quite differently, and its screening of the sheet's gap isn't included.", "A stack has a gap if r²SCAN gives it over 0.3 eV at its one k-point. The others are averaged in, and the mean is unsound if they are the majority.", "By our own rule, a cell is partly crystallised if its cations' strongest Bragg peak is over half a perfect crystal's. Glassy ones have 0.15 to 0.4 of it, and some lie between.", "The hybrid's gaps of these glasses can miss those of real films by about 2 eV either way. Silica's is 9.9 eV against a measured 8.9 (Afanas'ev and Stesmans, 2000).", "The quick quench leaves defects in some films, such as molecules of water, or silicon with under four anions."], "this_stack": {"electron_barrier_ev": 1.596, "hole_barrier_ev": 5.513, "r2scan_gap_at_one_k_point_ev": 1.543}, "mean_of_all_stacks": {"electron_barrier_ev": 2.018, "hole_barrier_ev": 5.092, "percent_with_a_gap": 81.25}, "partly_crystallised": false, "strongest_bragg_peak_of_the_cations": 0.237, "closest_pair_across_without_hydrogen": {"atoms": "Se–O", "angstrom": 2.97}, "hydrogens_on_no_anion": 0, "oxygens_with_two_or_more_hydrogens": 2, "quench_ps": 15.6, "structure_from_learned_potential": {"lattice_angstrom": [[11.46, 0.0, 0.0], [-5.73, 9.924, 0.0], [0.0, 0.0, 28.663]], "sites_fractional": [["Mo", 0.157, 0.6783, 0.058], ["Se", 0.8231, 0.3444, 1.0], ["Se", 0.8245, 0.346, 0.1154], ["Mo", 0.3234, 0.0117, 0.0578], ["Se", 0.9912, 0.6783, 0.9995], ["Se", 0.99, 0.6791, 0.1153], ["Mo", 0.1573, 0.1788, 0.0573], ["Se", 0.8248, 0.8473, 0.9987], ["Se", 0.8229, 0.8477, 0.1129], ["Mo", 0.3239, 0.5121, 0.0577], ["Se", 0.9922, 0.1805, 0.9991], ["Se", 0.9906, 0.1789, 0.1148], ["Mo", 0.4906, 0.8458, 0.0574], ["Se", 0.1576, 0.5126, 0.9997], ["Se", 0.1568, 0.5113, 0.1153], ["Mo", 0.4902, 0.3447, 0.0573], ["Se", 0.1578, 0.0123, 0.9994], ["Se", 0.1561, 0.0117, 0.1151], ["Mo", 0.6575, 0.6791, 0.0563], ["Se", 0.324, 0.3457, 0.9995], ["Se", 0.3237, 0.3454, 0.1153], ["Mo", 0.8242, 0.0144, 0.0564], ["Se", 0.4898, 0.6782, 0.9996], ["Se", 0.4921, 0.6798, 0.1144], ["Mo", 0.6572, 0.1791, 0.0578], ["Se", 0.3228, 0.8453, 0.0002], ["Se", 0.3244, 0.8451, 0.1155], ["Mo", 0.8245, 0.5117, 0.0572], ["Se", 0.4903, 0.178, 0.9997], ["Se", 0.4898, 0.1786, 0.1151], ["Mo", 0.9906, 0.8457, 0.0569], ["Se", 0.6572, 0.5107, 0.9991], ["Se", 0.658, 0.5131, 0.1139], ["Mo", 0.9905, 0.3455, 0.0574], ["Se", 0.6561, 0.0136, 0.9996], ["Se", 0.6578, 0.0123, 0.1151], ["P", 0.4986, 0.047, 0.3945], ["O", 0.9687, 0.1029, 0.682], ["P", 0.1618, 0.0568, 0.7879], ["O", 0.3908, 0.8945, 0.7629], ["O", 0.7635, 0.4405, 0.842], ["P", 0.151, 0.3935, 0.4835], ["O", 0.658, 0.5868, 0.8235], ["O", 0.4512, 0.4656, 0.3644], ["O", 0.2504, 0.7027, 0.8207], ["O", 0.5543, 0.0201, 0.5291], ["O", 0.4594, 0.3605, 0.4414], ["O", 0.3745, 0.8231, 0.676], ["O", 0.4199, 0.0836, 0.5895], ["O", 0.0061, 0.0051, 0.7955], ["O", 0.386, 0.2563, 0.3218], ["P", 0.1039, 0.4762, 0.7061], ["O", 0.1543, 0.0314, 0.7339], ["O", 0.7835, 0.7452, 0.2839], ["O", 0.9667, 0.9611, 0.3581], ["O", 0.9741, 0.171, 0.32], ["O", 0.9649, 0.4998, 0.4007], ["O", 0.9315, 0.431, 0.8918], ["O", 0.6837, 0.5071, 0.3911], ["O", 0.3396, 0.2428, 0.6926], ["O", 0.2588, 0.5067, 0.7021], ["O", 0.7616, 0.2429, 0.4927], ["O", 0.8137, 0.6518, 0.4999], ["P", 0.9532, 0.235, 0.8058], ["O", 0.2948, 0.1551, 0.2413], ["P", 0.3639, 0.5419, 0.7422], ["O", 0.4066, 0.6879, 0.7587], ["O", 0.4827, 0.5284, 0.7308], ["O", 0.7832, 0.1684, 0.7075], ["P", 0.7798, 0.8493, 0.2463], ["P", 0.4106, 0.4057, 0.3144], ["O", 0.5506, 0.4743, 0.2873], ["O", 0.0719, 0.7971, 0.4971], ["P", 0.5368, 0.8215, 0.8777], ["O", 0.1825, 0.73, 0.5629], ["O", 0.7466, 0.0966, 0.2841], ["O", 0.1671, 0.5382, 0.4923], ["P", 0.4311, 0.9691, 0.2593], ["O", 0.0516, 0.6744, 0.8795], ["P", 0.0694, 0.6956, 0.6848], ["O", 0.6874, 0.8941, 0.3353], ["O", 0.1587, 0.6701, 0.4271], ["P", 0.4283, 0.459, 0.4737], ["O", 0.8752, 0.3087, 0.8144], ["O", 0.1096, 0.2902, 0.5186], ["O", 0.5359, 0.3349, 0.2166], ["O", 0.9331, 0.7359, 0.7824], ["P", 0.8119, 0.34, 0.863], ["P", 0.2649, 0.0982, 0.6931], ["O", 0.6312, 0.0832, 0.3573], ["O", 0.8644, 0.0891, 0.8265], ["O", 0.072, 0.5007, 0.7531], ["O", 0.1203, 0.9167, 0.572], ["O", 0.1818, 0.0239, 0.6487], ["P", 0.2417, 0.3361, 0.8223], ["P", 0.6203, 0.6194, 0.6846], ["O", 0.3988, 0.9063, 0.3849], ["P", 0.315, 0.128, 0.2898], ["O", 0.1349, 0.1684, 0.3776], ["O", 0.5364, 0.0681, 0.223], ["O", 0.4837, 0.1666, 0.3925], ["P", 0.935, 0.669, 0.4784], ["P", 0.3336, 0.8847, 0.7114], ["P", 0.8413, 0.6533, 0.7455], ["O", 0.5274, 0.3356, 0.8039], ["O", 0.5833, 0.7165, 0.6688], ["O", 0.0211, 0.3445, 0.68], ["P", 0.6608, 0.4511, 0.8078], ["P", 0.718, 0.7089, 0.859], ["O", 0.3236, 0.3733, 0.8637], ["O", 0.6354, 0.5104, 0.6659], ["O", 0.7366, 0.5457, 0.2321], ["O", 0.1721, 0.969, 0.4046], ["O", 0.3037, 0.9527, 0.5161], ["P", 0.9164, 0.1853, 0.7004], ["O", 0.511, 0.8442, 0.8234], ["O", 0.4089, 0.0661, 0.2949], ["O", 0.8549, 0.7986, 0.2101], ["O", 0.657, 0.8431, 0.2302], ["O", 0.8884, 0.1111, 0.4045], ["O", 0.0888, 0.3009, 0.8343], ["P", 0.9158, 0.9842, 0.8395], ["O", 0.2232, 0.9992, 0.8169], ["O", 0.7031, 0.2094, 0.8795], ["P", 0.0597, 0.5226, 0.4494], ["P", 0.1724, 0.8354, 0.5388], ["O", 0.3016, 0.415, 0.2928], ["O", 0.1694, 0.7911, 0.7225], ["P", 0.6412, 0.9872, 0.3226], ["P", 0.8546, 0.6905, 0.2472], ["O", 0.0479, 0.3777, 0.4411], ["O", 0.924, 0.6321, 0.7029], ["P", 0.8955, 0.132, 0.2722], ["O", 0.9567, 0.7046, 0.4244], ["O", 0.7481, 0.7003, 0.7243], ["P", 0.5762, 0.4795, 0.2323], ["O", 0.5061, 0.1761, 0.5023], ["O", 0.6681, 0.9544, 0.8887], ["O", 0.7873, 0.8435, 0.8275], ["O", 0.9609, 0.5447, 0.4839], ["O", 0.0892, 0.7758, 0.6406], ["O", 0.9804, 0.6943, 0.2548], ["O", 0.8046, 0.7016, 0.8945], ["P", 0.4426, 0.0606, 0.5415], ["O", 0.9771, 0.0053, 0.8851], ["O", 0.5871, 0.7123, 0.8752], ["O", 0.5071, 0.9183, 0.2918], ["P", 0.3755, 0.7749, 0.7949], ["O", 0.5242, 0.5534, 0.2065], ["P", 0.0396, 0.6578, 0.3912], ["O", 0.4172, 0.7731, 0.9061], ["O", 0.8949, 0.9939, 0.2614], ["O", 0.7446, 0.4998, 0.7606], ["P", 0.6228, 0.1375, 0.488], ["O", 0.9534, 0.2305, 0.2352], ["O", 0.9926, 0.23, 0.7564], ["O", 0.283, 0.4521, 0.7847], ["O", 0.3553, 0.029, 0.7038], ["O", 0.1017, 0.5848, 0.6703], ["O", 0.336, 0.6617, 0.1952], ["O", 0.3077, 0.8648, 0.2382], ["O", 0.9281, 0.8663, 0.6309], ["O", 0.2259, 0.2171, 0.7908], ["O", 0.0683, 0.718, 0.3455], ["O", 0.284, 0.4256, 0.4547], ["O", 0.5797, 0.0526, 0.4428], ["O", 0.5318, 0.5825, 0.4397], ["P", 0.9732, 0.1038, 0.369], ["O", 0.4452, 0.4674, 0.5235], ["O", 0.1813, 0.0321, 0.3166], ["P", 0.1257, 0.0235, 0.3686], ["P", 0.5526, 0.4811, 0.406], ["P", 0.0644, 0.8979, 0.6223], ["H", 0.4378, 0.2647, 0.2205], ["H", 0.3138, 0.7168, 0.2149], ["H", 0.3897, 0.6355, 0.2135], ["H", 0.6283, 0.1194, 0.2342], ["H", 0.1194, 0.7013, 0.8545], ["H", 0.9966, 0.5638, 0.8845], ["H", 0.989, 0.7071, 0.8739], ["H", 0.6707, 0.0427, 0.8862]]}, "structure_after_r2scan": {"lattice_angstrom": [[11.46, 0.0, 0.0], [-5.73, 9.924, 0.0], [0.0, 0.0, 28.663]], "sites_fractional": [["Mo", 0.1053, 0.6511, 0.0546], ["Se", 0.7714, 0.3174, 0.9964], ["Se", 0.7721, 0.3187, 0.1124], ["Mo", 0.2712, 0.9839, 0.0545], ["Se", 0.9393, 0.6512, 0.9963], ["Se", 0.9379, 0.652, 0.112], ["Mo", 0.105, 0.1511, 0.0541], ["Se", 0.7715, 0.8193, 0.9954], ["Se", 0.7706, 0.8192, 0.1107], ["Mo", 0.2719, 0.4845, 0.0549], ["Se", 0.9393, 0.1527, 0.9957], ["Se", 0.9379, 0.1508, 0.112], ["Mo", 0.4381, 0.8175, 0.0544], ["Se", 0.1063, 0.4851, 0.9967], ["Se", 0.1046, 0.4841, 0.1127], ["Mo", 0.4381, 0.3178, 0.0542], ["Se", 0.1061, 0.985, 0.9961], ["Se", 0.1039, 0.984, 0.1123], ["Mo", 0.605, 0.6514, 0.0533], ["Se", 0.2716, 0.3182, 0.9965], ["Se", 0.2718, 0.3175, 0.1127], ["Mo", 0.7715, 0.986, 0.0534], ["Se", 0.4368, 0.6496, 0.9966], ["Se", 0.4403, 0.652, 0.1122], ["Mo", 0.6046, 0.1519, 0.0546], ["Se", 0.2715, 0.8176, 0.9966], ["Se", 0.2716, 0.8172, 0.1127], ["Mo", 0.772, 0.4846, 0.0538], ["Se", 0.4376, 0.1508, 0.9965], ["Se", 0.4376, 0.1511, 0.1125], ["Mo", 0.9383, 0.8187, 0.0536], ["Se", 0.6048, 0.4837, 0.9956], ["Se", 0.6061, 0.4858, 0.1113], ["Mo", 0.9386, 0.3182, 0.0542], ["Se", 0.6034, 0.9858, 0.9965], ["Se", 0.6054, 0.9847, 0.1123], ["P", 0.5099, 0.0586, 0.3969], ["O", 0.9947, 0.1184, 0.681], ["P", 0.181, 0.0664, 0.7853], ["O", 0.42, 0.9131, 0.7601], ["O", 0.7804, 0.4484, 0.8393], ["P", 0.1854, 0.4204, 0.4904], ["O", 0.6802, 0.5989, 0.8213], ["O", 0.4484, 0.4403, 0.3708], ["O", 0.2682, 0.7294, 0.8189], ["O", 0.5288, 0.9844, 0.5258], ["O", 0.4887, 0.3754, 0.4505], ["O", 0.4003, 0.8428, 0.673], ["O", 0.4065, 0.0509, 0.59], ["O", 0.0255, 0.0146, 0.7918], ["O", 0.3927, 0.2471, 0.3211], ["P", 0.1256, 0.4883, 0.7043], ["O", 0.1744, 0.0465, 0.7305], ["O", 0.7666, 0.741, 0.2846], ["O", 0.9672, 0.9597, 0.3644], ["O", 0.9806, 0.1676, 0.3235], ["O", 0.0112, 0.5134, 0.3991], ["O", 0.9468, 0.4417, 0.8915], ["O", 0.6929, 0.5023, 0.3895], ["O", 0.3606, 0.2567, 0.6887], ["O", 0.2769, 0.5127, 0.6997], ["O", 0.7611, 0.2099, 0.5113], ["O", 0.8008, 0.6192, 0.4897], ["P", 0.9767, 0.2477, 0.805], ["O", 0.2756, 0.1367, 0.2439], ["P", 0.3832, 0.5541, 0.7405], ["O", 0.4099, 0.6955, 0.7563], ["O", 0.5069, 0.5524, 0.7286], ["O", 0.8039, 0.1742, 0.7077], ["P", 0.7746, 0.8503, 0.2469], ["P", 0.4082, 0.3936, 0.3188], ["O", 0.545, 0.4754, 0.2913], ["O", 0.0498, 0.7947, 0.4977], ["P", 0.5577, 0.8316, 0.8761], ["O", 0.168, 0.7288, 0.5601], ["O", 0.7559, 0.104, 0.2876], ["O", 0.2026, 0.5668, 0.4941], ["P", 0.4399, 0.97, 0.2591], ["O", 0.0748, 0.6898, 0.8861], ["P", 0.096, 0.7097, 0.6839], ["O", 0.6936, 0.906, 0.3414], ["O", 0.1856, 0.6929, 0.4307], ["P", 0.4618, 0.4839, 0.4775], ["O", 0.9017, 0.3232, 0.8134], ["O", 0.1487, 0.33, 0.5296], ["O", 0.5188, 0.3325, 0.2204], ["O", 0.9642, 0.7473, 0.7831], ["P", 0.8303, 0.3502, 0.8625], ["P", 0.2842, 0.1121, 0.6901], ["O", 0.6329, 0.0952, 0.3576], ["O", 0.8873, 0.1003, 0.8241], ["O", 0.0963, 0.5174, 0.7509], ["O", 0.111, 0.9182, 0.5716], ["O", 0.1994, 0.0372, 0.646], ["P", 0.2652, 0.3475, 0.8209], ["P", 0.6688, 0.6685, 0.6832], ["O", 0.4131, 0.9148, 0.3924], ["P", 0.3083, 0.1158, 0.2913], ["O", 0.1375, 0.1667, 0.3833], ["O", 0.5496, 0.0811, 0.2273], ["O", 0.4855, 0.1723, 0.3968], ["P", 0.9338, 0.6574, 0.4731], ["P", 0.3604, 0.9023, 0.7093], ["P", 0.8713, 0.6678, 0.7462], ["O", 0.5481, 0.3503, 0.7981], ["O", 0.6322, 0.7705, 0.6745], ["O", 0.0363, 0.3569, 0.6788], ["P", 0.6813, 0.4634, 0.8056], ["P", 0.7394, 0.7201, 0.8578], ["O", 0.3522, 0.3905, 0.8609], ["O", 0.6751, 0.5607, 0.6592], ["O", 0.7233, 0.5422, 0.2329], ["O", 0.1722, 0.9666, 0.4104], ["O", 0.2887, 0.9515, 0.5134], ["P", 0.9394, 0.1978, 0.7], ["O", 0.5314, 0.8493, 0.8202], ["O", 0.3979, 0.0494, 0.2963], ["O", 0.8488, 0.7968, 0.2119], ["O", 0.6571, 0.8549, 0.2313], ["O", 0.8945, 0.1193, 0.4081], ["O", 0.1126, 0.3112, 0.8333], ["P", 0.9373, 0.9939, 0.837], ["O", 0.2433, 0.0055, 0.8118], ["O", 0.7202, 0.2166, 0.875], ["P", 0.093, 0.5404, 0.4507], ["P", 0.1574, 0.8345, 0.5365], ["O", 0.2923, 0.3991, 0.3019], ["O", 0.1966, 0.8047, 0.7214], ["P", 0.6477, 0.9964, 0.3249], ["P", 0.8406, 0.6855, 0.2492], ["O", 0.0773, 0.3924, 0.4485], ["O", 0.9512, 0.6466, 0.7024], ["P", 0.9033, 0.1324, 0.2751], ["O", 0.9692, 0.6989, 0.4203], ["O", 0.7849, 0.725, 0.7258], ["P", 0.5632, 0.4789, 0.2349], ["O", 0.5125, 0.1676, 0.5085], ["O", 0.6912, 0.963, 0.8851], ["O", 0.808, 0.8541, 0.8252], ["O", 0.9807, 0.5492, 0.4824], ["O", 0.1154, 0.792, 0.6403], ["O", 0.9629, 0.6871, 0.2615], ["O", 0.8288, 0.7129, 0.8919], ["P", 0.4308, 0.0391, 0.541], ["O", 0.004, 0.0156, 0.8813], ["O", 0.6081, 0.7222, 0.8729], ["O", 0.5152, 0.9232, 0.2943], ["P", 0.3944, 0.7906, 0.7937], ["O", 0.5113, 0.556, 0.2117], ["P", 0.0737, 0.6711, 0.3904], ["O", 0.4355, 0.7847, 0.9025], ["O", 0.8935, 0.9905, 0.2651], ["O", 0.7699, 0.5154, 0.7585], ["P", 0.626, 0.1226, 0.4943], ["O", 0.9655, 0.2325, 0.2391], ["O", 0.0174, 0.245, 0.7553], ["O", 0.3015, 0.4584, 0.7815], ["O", 0.3751, 0.0438, 0.7014], ["O", 0.1263, 0.5986, 0.6681], ["O", 0.2909, 0.6188, 0.2002], ["O", 0.3271, 0.8627, 0.2346], ["O", 0.9432, 0.8694, 0.6397], ["O", 0.2463, 0.2257, 0.7901], ["O", 0.1091, 0.7365, 0.3457], ["O", 0.312, 0.4406, 0.4608], ["O", 0.6095, 0.0797, 0.4432], ["O", 0.5531, 0.5926, 0.438], ["P", 0.9762, 0.1044, 0.3731], ["O", 0.4853, 0.509, 0.5267], ["O", 0.1801, 0.0269, 0.3224], ["P", 0.1271, 0.0215, 0.374], ["P", 0.5657, 0.4786, 0.4078], ["P", 0.0767, 0.9063, 0.6241], ["H", 0.4211, 0.2656, 0.2204], ["H", 0.303, 0.7029, 0.2127], ["H", 0.3674, 0.6137, 0.2121], ["H", 0.6419, 0.1242, 0.2385], ["H", 0.1409, 0.7231, 0.8604], ["H", 0.0213, 0.582, 0.8888], ["H", 0.0114, 0.7237, 0.885], ["H", 0.6922, 0.0502, 0.8869]]}, "definitions": "The barrier for holes is the channel's valence edge less the insulator's, and that for electrons is the insulator's conduction edge less the channel's. By our own rule, the glass's valence edge passes over one filled level for every 20 anions, which in oxides usually puts it 0.2 to 0.7 eV under the highest, and with nitrogen can put it further. Its conduction edge passes over up to as many empty levels that are spread over fewer than ten atoms.", "run_times": ["r²SCAN and HSE06 on the channel in our DFT code, 2 runs (3 to 12 atoms): 10 to 58 s each on 16 vCPUs (AMD EPYC).", "melt, quench and vibrations of the glass with PET-MAD, 6 runs (112 atoms): 2,227 to 4,585 s each on 4 vCPUs (AMD EPYC).", "r²SCAN relaxation of the glass in our DFT code, 6 runs (112 atoms): 419 to 1,302 s each on 16 vCPUs (AMD EPYC, Intel Xeon).", "levels of the glass in our DFT code, once with HSE06 and twice with dielectric-dependent PBE0, 6 runs (112 atoms): 231 to 445 s each on 16 vCPUs (AMD EPYC, Intel Xeon).", "melt and quench of the film with PET-MAD, 16 runs (145 atoms): 1,246 to 2,628 s each on 4 vCPUs (AMD EPYC, Intel Xeon).", "relaxation of the sheet on the film with PET-MAD and D3, 16 runs (181 atoms): 330 to 642 s each on 4 vCPUs (AMD EPYC, Intel Xeon).", "r²SCAN+rVV10 relaxation of the stack in our DFT code, 16 runs (181 atoms): 85 to 397 s each on 16 vCPUs (AMD EPYC, Intel Xeon)."]}